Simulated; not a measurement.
{"formula": "Sn3O4", "space_group": "P2_1/c", "property": "point defect", "of": {"defect": "F on O's site", "site": ["O", "4e", 0.2313, 0.6802, 0.5028]}, "method": {"name": "r²SCAN+rVV10 supercell at one k-point, searched from several starting structures in PBEsol, corrected for its size, and set against HSE06's band edges, with the energies of the states that are stable or nearly so from a larger supercell of 112 atoms", "program": "VASP 6.6.1, with our DFT code for the band edges and the permittivity, and pydefect 0.10.1 for the correction", "known_error": "Twenty donors' levels were 0.15 eV from measured ones on average, but the seven deeper than 0.1 eV were 0.4 off and the worst 1.4; formation energies were 0.5 eV off for Schottky and Frenkel pairs, nearly all in halides, and a like calculation of neutral oxygen vacancies was 0.8 eV off; those tests had no larger supercell."}, "notes": ["Only the nearest neighbours are listed, so longer bonds may be left out. An element's sites are numbered in the order in which the structure lists them. HSE06 often makes so wide a gap too narrow, by a few tenths of an eV or, in the widest, by over 2 eV, so levels may lie further from one edge or both than is given, and one just inside the true gap may be missed. The edges' error also passes into the formation energies of charged states, and of those with a shallow or localised carrier.", "The remaining notes are on the crystal's structure and ground state.", "The gap in r²SCAN+rVV10 is typically 20 to 30% too narrow, by our tests."], "structure": {"cell": {"a": 8.142, "b": 4.843, "c": 5.751, "beta": 94.85}, "sites": [["Sn", "2a", 0, 0, 0], ["Sn", "4e", 0.3263, 0.0018, 0.7091], ["O", "4e", 0.0965, 0.1975, 0.7245], ["O", "4e", 0.2313, 0.6802, 0.5028]], "relaxed_in": "r²SCAN+rVV10", "starting_structure": "a calculated one from the Materials Cloud three-dimensional crystals database, as copied in the data set Massive Atomic Diversity"}, "values": {"host_band_gap_eV": 2.49, "stable_charges": [1, -1], "transition_levels": [{"charges": "+1/-1", "above_valence_band_eV": 1.98, "below_conduction_band_eV": 0.51}], "formation_energy_with_fermi_level_at_valence_band_top_eV": {"+1": -0.82, "0": 1.28, "-1": 3.13}, "formation_energy_with_fermi_level_in_mid_gap_eV": 0.42, "growth_for_these_energies": {"favours_the_defect": "most", "chemical_potentials_from_elements_at_0_K_eV": {"F": -3.66, "O": -2.93}, "in_equilibrium_with": ["the phases into which the crystal would decompose, in its place", "elemental Sn", "solid SnF₂ from the Materials Project"]}, "capture_of_a_carrier": {"charge_before": -1, "captures": "hole", "zero_phonon_line_eV": 1.85, "relaxation_energy_eV": 1.17, "mean_phonon_energy_meV": null, "huang_rhys_factor": null, "classical_barrier_to_nonradiative_capture_eV": null, "emission_peak_if_radiative_eV": 0.68, "emission_width_at_300_K_eV": 0.61}}, "ground_state": {"method": "r²SCAN+rVV10", "program": "our DFT code", "energy_above_hull_meV_per_atom": 25, "magnetic_order": "none"}, "notes_on_the_results": {"notes": ["Charges from +1 to −1 were calculated, in a supercell of 56 atoms whose images lie 9.7 Å apart. There, at one mean-value k-point, away from Γ, VASP relaxed 20 defect structures with PBEsol, and then, with r²SCAN+rVV10, the best at each charge that the defect held. A relaxation stops, often at its first step in the second functional, once it is predicted to gain under 4 meV more in the first or 8 meV in the second, and that gain is counted. One that runs out of steps may have up to 50 meV left. The size correction (after Kumagai and Oba) uses a static permittivity of 10.6 to 11.9 by axis. Each of two sites of O had its own search through the charges. The numbers here are for the site O2, on which the defect costs least in r²SCAN+rVV10, to within 0.05 eV, at a charge of −1.", "Aligned by the mean electrostatic potential, HSE06's valence-band top lies 0.27 eV below r²SCAN+rVV10's, and its conduction-band bottom 0.15 eV above r²SCAN+rVV10's, whose gap is 2.07 eV with the supercell's settings. These values leave out spin–orbit coupling, which hardly changes the ground state's gap. Unless it is said below, a deep level stays put while those edges move, so its depth changes by that edge's shift.", "With r²SCAN+rVV10, VASP also relaxed the states that are stable or nearly so in a larger supercell, of 112 atoms whose images lie 12.7 Å apart, and corrected them likewise. That changed their energies by 0.00 eV at +1, +0.03 eV at 0 and −0.01 eV at −1. The results include those changes, while the structures, the relaxation that follows a capture and any other state's energy are the first cell's. Counting from the valence-band top, the first cell alone gave (+1/−1) at 1.98 eV.", "The level (+1/−1) takes more than one electron at once (negative U), and there the charge 0 lies 0.13 eV higher.", "At a charge of +1, it has 3 Sn at 2.23 to 2.29 Å and 1 O at 2.59 Å, where O had 3 Sn at 2.07 to 2.11 Å and 1 O at 2.61 Å. At a charge of −1, it has 1 Sn at 2.09 Å, where O had 3 Sn at 2.07 to 2.11 Å (of which 2 Sn are now 2.71 to 3.10 Å away), and lies 1.7 Å off the site.", "These energies put the crystal 25 meV per atom above its competing phases of other formulas, which is within the functional's error, so it is taken as level with them, which narrows the chemical potentials' range or fixes them.", "At a charge of −1 the defect can capture a hole from the valence-band top, which frees 1.85 eV. The atoms then rearrange, by 14.0 amu^½ Å in mass-weighted distance, and give 1.17 eV to phonons, so the emission peaks at 0.68 eV. Of that relaxation, 0.17 eV is the correction for the cell's size, mostly for the ions' polarisation beyond it. The motion and its forces are only those within the cell. An atom moves by 1.5 Å or more, so that distance is too long if a like site lies nearer. By the forces that set off that motion, the phonons' mean energy is 27 meV, and so the Huang–Rhys factor is 43. That makes the band 0.42 eV wide at half its height in the cold, and 0.61 eV at 300 K. The two states' parabolas cross 0.10 eV up, which is the classical barrier to capture without light. Any error in HSE06's gap passes into these energies. This capture is at the level (0/−1), 1.85 eV above the valence-band top and 0.64 eV below the conduction-band bottom. That isn't among the levels above, since the state at a charge of 0 misses being stable by 0.13 eV where it comes nearest. In that state, with one unpaired electron and 37% of the atoms' spin on one Sn, it has 3 Sn at 2.13 to 2.56 Å, where O had 3 Sn at 2.07 to 2.11 Å. One pair of parabolas doesn't describe so long a move, so the phonons' energy, the Huang–Rhys factor and the barrier can't be trusted. In our tests in GaN, this method's emission peaks were 0.15 to 0.9 eV too low.", "At a charge of −1 the extra electrons spread widely from each of the search's usual starting structures that settled in PBEsol, whose conduction band lies too low. So four distorted starting structures were relaxed again at a k-point where that band lies 0.45 eV higher. The lowest structure that kept those electrons localised was relaxed in r²SCAN+rVV10 at the usual k-point, and kept them there too.", "The levels on the other site are only for information, and are from r²SCAN+rVV10's energies in the first supercell, counted from HSE06's valence-band top. On O1 it costs 0.15 eV less in mid-gap, and has (+1/0) shallow, about 0.058 eV from the conduction-band bottom by a hydrogen-like model.", "F₂ and O₂ are taken as no richer than at 1000 K and 1 bar, and all else is at 0 K. With the Fermi level less than 0.82 eV above the valence-band top its energy is below zero, so it would form until it had pushed the Fermi level back."]}, "run_times": {"this_property": ["Our DFT code, r²SCAN single point, 2 runs (14 atoms): 6 s (48 k-points) and 15 s (160 k-points) on 4 vCPUs.", "Our DFT code, r²SCAN single point with band energies, 4 runs (14 atoms): from 7 s (48 k-points, bands at 24 k-points) to 20 s (48 k-points, bands at 97 k-points) on 4 vCPUs, summing to 46 s.", "Our DFT code, HSE06 single point with band energies (14 atoms, 48 k-points, bands at 7 k-points): 1.8 min on 16 vCPUs (AMD EPYC).", "Our DFT code, r²SCAN DFPT Γ-point phonons, permittivity and Born charges with their ground state (14 atoms, 72 k-points, further k-points of its own for the field's response): 45 s on 16 vCPUs (AMD EPYC).", "pydefect, finite-size charge corrections, 31 runs: 2 to 4 s each on 4 vCPUs, summing to 81 s.", "Its runs, timed or not, include those on the perfect crystal, and any on an element, but not those behind its hull of competing phases."]}}